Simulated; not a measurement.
{"formula": "Mn3O4", "space_group": "I4_1/amd", "property": "relaxed structure and ground state", "method": {"name": "r²SCANh", "program": "dft", "in_general": "The crystal is relaxed with density functional theory in a plane-wave PAW code, using r²SCANh, a hybrid of r²SCAN with a tenth of exact exchange, with spin. DFT starts from a learned potential's guess (PET-MAD or PET-OMat) where that lies near the starting structure, and from the starting structure too where the guess goes far. A few collinear magnetic orders are tried wherever a moment survives, and the relaxation keeps the starting symmetry unless such an order lowers it. All this is at 0 K, for perfectly ordered crystals, without zero-point energy, spin–orbit coupling, a Hubbard U or long-range dispersion forces. Here r²SCAN relaxes each crystal first and searches its magnetic orders. r²SCANh then relaxes it again on a coarser k-mesh, and its energy is corrected to the usual mesh by the change that r²SCAN shows between the two. That leaves an error of about 2 meV per atom in an insulator, and up to 20 in a metal. Where both functionals give a crystal no moments and a gap of over 0.15 eV, and r²SCAN shows that the coarser mesh displaces its structure, that is corrected in the same way."}, "structure": {"origin_choice": 2, "cell": {"a": 5.743, "c": 9.44}, "sites": [["Mn", "4a", 0, 0.75, 0.125], ["Mn", "8d", 0, 0, 0.5], ["O", "16h", 0, 0.0281, 0.2576]], "relaxed_in": "r²SCANh", "starting_structure": "a measured one from the Crystallography Open Database", "before_relaxation": {"space_group": "I4_1/amd", "origin_choice": 2, "cell": {"a": 5.769, "c": 9.46}, "sites": [["Mn", "4a", 0, 0.75, 0.125], ["Mn", "8d", 0, 0, 0.5], ["O", "16h", 0, 0.0277, 0.2592]]}}, "values": {"volume_Å3_per_atom": 11.12, "density_g_per_cm3": 4.88, "formation_energy_eV_per_atom": -2.129, "band_gap_eV": 2.25, "least_direct_gap_eV": 2.27, "magnetic_order": "antiferromagnetic", "net_spin_moment_μB_per_formula_unit": 0.0, "largest_atomic_spin_moment_μB": 4.01}, "measured": ["Measured at 295 K: a = 5.769 Å and c = 9.460 Å (Baron et al., American Mineralogist 83, 786, 1998; COD 9001963). The relaxed volume is 1.1% smaller. In the measured cell, the relaxed fractional coordinates put every atom within 0.02 Å of its measured place."], "notes_on_the_results": {"notes": ["Relaxed Mn₃O₄: space group I4_1/amd, 14 atoms in the primitive cell, 11.12 Å³ per atom, 4.88 g/cm³", "Neighbours: Mn1 has 4 O at 2.03 Å [MnO₄ tetrahedron, angles 104 to 112°]. Mn2 has 6 O (4 at 1.92 and 2 at 2.29 Å) [MnO₆ octahedron, uneven bonds, angles 83 to 97°]. O has 4 Mn (2 at 1.92, 1 at 2.03 and 1 at 2.29 Å). The shortest Mn–Mn distance is 2.87 Å.", "Formation energy: −2.129 eV per atom, from antiferromagnetic δ-Mn (space group Im-3m, not its usual form) and O₂ molecules.", "Magnetism: antiferromagnetic, with no net moment. Spins are opposed in all of the Mn2–Mn2 pairs at 2.87 Å and in half at 3.11 Å. The spins form (110) layers 1.0 Å apart, two up and two down. The moments within atomic spheres, whose radii are about 0.4 of each atom's shortest bond and so grow with it, are Mn1 ±4.01; Mn2 ±3.30; O ±0.07 and ±0.03 μB. r²SCAN searched the magnetic orders from 14 collinear starts, and its best with opposed spins was then relaxed in r²SCANh, as were parallel spins. In r²SCANh it lies 63 meV per Mn below them. In r²SCAN itself, the best order with opposed spins lies 84 meV per Mn below parallel spins.", "This order strains the crystal by up to 0.4% and shifts atoms by up to 0.02 Å, which is averaged out in the structure above.", "r²SCAN had relaxed the crystal to 11.12 Å³ per atom.", "Band gap (r²SCANh): 2.25 eV, indirect, from a point near k = (0.38, 0.38, 0.57) to a point near k = (0.5, 0.5, 0.36). At their nearest, the two edges' k-points lie 0.18 Å⁻¹ apart. The least direct gap is 2.27 eV, at a point near k = (0.5, 0.5, 0.36). On this structure r²SCAN's gap is 1.19 eV, and its least direct gap is 1.21 eV. Here k is in the reciprocal axes of the conventional cell."]}, "run_times": {"this_calculation": ["r²SCAN single point, 21 runs (spin-polarised): from 14 s (14 atoms, 75 k-points, light settings) to 75 s (14 atoms, 256 k-points) on 4 vCPUs (Intel Xeon), summing to 16 min.", "r²SCAN single point, 5 runs (spin-polarised): from 11 s (28 atoms, 36 k-points, light settings) to 95 s (28 atoms, 128 k-points) on 16 vCPUs, summing to 3.3 min.", "r²SCAN relaxation, 4 runs (spin-polarised): from 50 s (14 atoms, 5×5×5 k-mesh, 6 steps) to 7.6 min (28 atoms, 36 k-points, 9 steps) on 16 vCPUs (Intel Xeon), summing to 11 min.", "r²SCANh single point, 4 runs (14 atoms, 32 k-points, spin-polarised): 64 s to 1.7 min each on 16 vCPUs (Intel Xeon), summing to 5.4 min.", "PBEsol+U single point, 4 runs (14 atoms, 16 k-points, spin-polarised): 9 to 20 s each on 4 vCPUs (Intel Xeon), summing to 65 s.", "PBEsol+U search for the lowest filling of the orbitals, 2 runs (14 atoms, 16 k-points, spin-polarised, light settings): 8 to 36 s each on 4 vCPUs (Intel Xeon).", "r²SCANh relaxation, 2 runs (14 atoms, 32 k-points, spin-polarised, 5 steps): 5.1 to 5.6 min each on 16 vCPUs (Intel Xeon).", "r²SCAN single point with band energies, 3 runs (14 atoms, 245 k-points, spin-polarised): from 39 s (bands at 40 k-points) to 87 s (bands at 54 k-points) on 16 vCPUs (Intel Xeon), summing to 2.9 min.", "r²SCANh single point with band energies (14 atoms, 4×4×4 k-mesh, bands at 5 k-points, spin-polarised): 2.3 min on 16 vCPUs (AMD EPYC).", "Together these used 11 vCPU-hours."]}}